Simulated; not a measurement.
{"formula": "IrTa(PO4)3", "space_group": "P1", "property": "electronic permittivity and Born charges", "method": {"name": "HSE06 perturbation theory, with the ions held, on the structure from r²SCAN, in its magnetic order", "program": "dft", "known_error": "In our tests of HSE06 on 15 magnetic insulators, beside four in which it gave no value or didn't finish, the electronic permittivity was typically 6% from the measured one, and no crystal's mean error was much over 10%, except in two compounds of Eu, whose values were 20 and 51% too high, but no tested crystal had a moment on a 4d or 5d metal."}, "notes": ["The indices and the reflectance, at normal incidence, hold well below the gap and above the vibrations, and the polarisability is by Clausius and Mossotti's relation. A single permittivity is a mean over directions, and the single index and the reflectance follow from the mean electronic permittivity. The principal indices are listed lowest first, and the birefringence is their spread.", "Tensors have x along a and y in the plane of a and b, and a Born tensor is that of the atom at its site's listed position, with a row for each direction of the field. An element's sites are numbered in the structure's order.", "The structure's stability wasn't tested in HSE06.", "The values leave out spin–orbit coupling.", "The remaining notes are on the crystal's structure and ground state.", "The magnetic orders were compared without spin–orbit coupling, which is strong on Ir, and can change which is lowest.", "r²SCAN can choose the wrong magnetic order, or give one to a crystal that really has none."], "caution": "Some of these results are doubtful; see the notes after them.", "values": {"electronic_permittivity": 3.39, "refractive_index": 1.84, "principal_refractive_indices": [1.818, 1.836, 1.865], "birefringence": 0.047, "reflectance_below_the_gap": 0.087, "electronic_polarisability_Å3_per_formula_unit": 24.1, "electronic_permittivity_tensor": [[3.45, 0.04, 0.05], [0.04, 3.38, 0], [0.05, 0, 3.32]], "born_charges_e": [{"site": "Ir1", "mean": 4.41, "tensor": [[4.47, 0.32, 0.12], [-0.02, 4.51, 0.18], [-0.14, 0.1, 4.25]]}, {"site": "Ir2", "mean": 4.43, "tensor": [[4.71, 0.71, 0.38], [-0.14, 4.1, -0.5], [0.44, -0.36, 4.47]]}, {"site": "Ta1", "mean": 6.93, "tensor": [[6.99, 0.39, -0.09], [-0.36, 6.87, 0.14], [0.06, -0.04, 6.92]]}, {"site": "Ta2", "mean": 6.94, "tensor": [[7.06, 1.07, 0.07], [-0.95, 7.1, -0.11], [0.02, 0.08, 6.65]]}, {"site": "P1", "mean": 4.68, "tensor": [[4.8, -0.28, -0.4], [1.31, 4.7, 0.02], [-0.51, 0.9, 4.53]]}, {"site": "P2", "mean": 4.83, "tensor": [[5.18, -1.01, 0.78], [0.7, 4.57, -0.34], [-0.58, -1.34, 4.75]]}, {"site": "P3", "mean": 4.71, "tensor": [[5.13, -0.73, 0.34], [0.38, 4.46, -0.39], [-0.62, -1.09, 4.54]]}, {"site": "P4", "mean": 4.85, "tensor": [[5.2, -0.64, -0.62], [1.26, 4.79, -0.4], [-1.14, 1.31, 4.56]]}, {"site": "P5", "mean": 4.87, "tensor": [[4.98, -0.95, 0.07], [0.29, 5.12, 0.44], [1.46, -0.03, 4.53]]}, {"site": "P6", "mean": 4.78, "tensor": [[4.7, -0.72, 0.34], [0.98, 5.14, 0.53], [1.76, 0.23, 4.5]]}, {"site": "O1", "mean": -2.37, "tensor": [[-4.13, 0.28, -1.29], [0.31, -1.19, 0.05], [-1.79, 0.01, -1.79]]}, {"site": "O2", "mean": -1.86, "tensor": [[-1.5, -0.56, -0.73], [-0.91, -1.88, -1.18], [-0.77, -1.12, -2.2]]}, {"site": "O3", "mean": -2.23, "tensor": [[-1.44, -0.61, 0.79], [-0.8, -2.41, 1.44], [0.8, 1.27, -2.85]]}, {"site": "O4", "mean": -2.04, "tensor": [[-2.13, 1.95, -1.08], [0.86, -2.54, 0.63], [-0.71, 1.34, -1.44]]}, {"site": "O5", "mean": -1.78, "tensor": [[-2.24, 0.39, 1.16], [0.13, -0.95, -0.06], [1.35, -0.17, -2.16]]}, {"site": "O6", "mean": -2.39, "tensor": [[-2.31, -1.56, 0.68], [-1.41, -3.09, 1.04], [0.79, 1.41, -1.75]]}, {"site": "O7", "mean": -1.78, "tensor": [[-1.09, 0.83, 0.43], [0.44, -2.91, -0.69], [0.48, -1.29, -1.35]]}, {"site": "O8", "mean": -2.04, "tensor": [[-2.67, -0.02, -2.04], [-0.15, -0.87, 0.03], [-1.24, 0.16, -2.59]]}, {"site": "O9", "mean": -2.23, "tensor": [[-2.84, -0.03, -1.71], [-0.21, -1.1, -0.15], [-1.4, 0.07, -2.75]]}, {"site": "O10", "mean": -1.96, "tensor": [[-2.15, -1.28, 0.46], [-1.26, -2.19, 0.88], [0.91, 1.35, -1.54]]}, {"site": "O11", "mean": -2.4, "tensor": [[-1.69, 1.08, 0.58], [1.14, -3.73, -1.13], [0.87, -1.45, -1.77]]}, {"site": "O12", "mean": -2.24, "tensor": [[-2.87, 0.11, 1.54], [-0.04, -1.21, 0.07], [1.53, 0.06, -2.64]]}, {"site": "O13", "mean": -2.39, "tensor": [[-2.36, 1.53, -0.84], [1.54, -3.04, 1.08], [-0.97, 1.42, -1.77]]}, {"site": "O14", "mean": -2.09, "tensor": [[-1.53, -0.66, 0.92], [-0.96, -2.2, 1.81], [0.8, 0.92, -2.52]]}, {"site": "O15", "mean": -2.24, "tensor": [[-1.69, -0.67, -0.72], [-0.83, -2.43, -1.39], [-0.64, -1.36, -2.6]]}, {"site": "O16", "mean": -2.13, "tensor": [[-3.75, 0.55, -1.01], [0.55, -1.09, 0.14], [-1.91, 0.3, -1.54]]}, {"site": "O17", "mean": -1.85, "tensor": [[-1.17, 0.57, 0.67], [0.61, -1.99, -1.53], [0.36, -0.99, -2.4]]}, {"site": "O18", "mean": -2.12, "tensor": [[-3.93, -0.07, 1.17], [-1.01, -0.97, 0.51], [1.62, -0.1, -1.45]]}, {"site": "O19", "mean": -2.45, "tensor": [[-1.68, -1.16, -0.59], [-1.06, -3.86, -1.25], [-0.82, -1.62, -1.82]]}, {"site": "O20", "mean": -1.82, "tensor": [[-1.08, 0.59, -0.66], [0.34, -2.12, 1.17], [-0.57, 1.25, -2.26]]}, {"site": "O21", "mean": -2.14, "tensor": [[-1.41, -0.71, -0.22], [-1.48, -3.46, -1.29], [-0.85, -1.33, -1.56]]}, {"site": "O22", "mean": -2.25, "tensor": [[-1.64, 0.78, -0.91], [0.65, -2.6, 1.46], [-0.83, 1.16, -2.51]]}, {"site": "O23", "mean": -2.4, "tensor": [[-4.23, -0.46, 1.34], [-0.62, -1.22, 0.23], [1.65, 0.15, -1.75]]}, {"site": "O24", "mean": -2.23, "tensor": [[-1.7, 0.98, 1.09], [0.73, -2.31, -1.46], [0.59, -1.21, -2.69]]}]}, "structure": {"cell": {"a": 8.419, "b": 8.425, "c": 8.858, "alpha": 61.61, "beta": 61.73, "gamma": 60.17}, "sites": [["Ir", "1a", 0, 0, 0], ["Ir", "1a", 0.496, 0.4962, 0.5128], ["Ta", "1a", 0.2155, 0.2123, 0.3587], ["Ta", "1a", 0.7098, 0.7076, 0.8758], ["P", "1a", 0.1148, 0.8123, 0.6957], ["P", "1a", 0.3146, 0.6114, 0.1933], ["P", "1a", 0.3784, 0.1136, 0.6955], ["P", "1a", 0.6116, 0.8832, 0.1934], ["P", "1a", 0.8145, 0.3767, 0.6947], ["P", "1a", 0.885, 0.3138, 0.1916], ["O", "1a", 0.0863, 0.2434, 0.2083], ["O", "1a", 0.1386, 0.8337, 0.8458], ["O", "1a", 0.155, 0.9752, 0.5192], ["O", "1a", 0.17, 0.8149, 0.1572], ["O", "1a", 0.1846, 0.1389, 0.8445], ["O", "1a", 0.2465, 0.4615, 0.212], ["O", "1a", 0.2479, 0.6146, 0.6799], ["O", "1a", 0.337, 0.5561, 0.3752], ["O", "1a", 0.3541, 0.1523, 0.5185], ["O", "1a", 0.4574, 0.2517, 0.6752], ["O", "1a", 0.4646, 0.0841, 0.2086], ["O", "1a", 0.5078, 0.5925, 0.0406], ["O", "1a", 0.5293, 0.9082, 0.7413], ["O", "1a", 0.5465, 0.7397, 0.3736], ["O", "1a", 0.5964, 0.8617, 0.0383], ["O", "1a", 0.616, 0.4565, 0.6755], ["O", "1a", 0.739, 0.3387, 0.3697], ["O", "1a", 0.8163, 0.8578, 0.1611], ["O", "1a", 0.8218, 0.5305, 0.7383], ["O", "1a", 0.8282, 0.1852, 0.8471], ["O", "1a", 0.8618, 0.1698, 0.1525], ["O", "1a", 0.8666, 0.5053, 0.0353], ["O", "1a", 0.9076, 0.8252, 0.7396], ["O", "1a", 0.9777, 0.3502, 0.5193]], "relaxed_in": "r²SCAN", "starting_structure": "a guess, made by putting other elements into another crystal's structure, and relaxing or resizing it with learned potentials"}, "ground_state": {"method": "r²SCAN", "program": "dft", "energy_above_hull_meV_per_atom": 6, "magnetic_order": "ferromagnetic", "kind_of_order_is_decided_in_this_method": false}, "notes_on_the_results": {"notes": ["Where the gap without exact exchange is narrow or closed, as it is here, HSE06's electronic permittivity can be far off.", "The remaining notes are on the crystal's structure and ground state.", "The crystal's structure is within 0.1 Å of space group R3.", "The crystal's relaxation began in space group R3c with 34 atoms in the primitive cell, and didn't keep that symmetry.", "The magnetic order is undecided, since the lowest states are too close to rank with confidence.", "The gap depends on the order: in r²SCAN and on the same k-points, another state, with opposed spins and no net moment, has a gap that is 0.08 eV wider.", "Without a U, the gap in r²SCAN of a compound with moments on an open d shell can be several times too narrow."]}, "run_times": {"this_property": ["HSE06 single point (34 atoms, 3×3×3 k-mesh, spin-polarised): 5.0 min on 16 vCPUs (Intel Xeon).", "HSE06 DFPT permittivity and Born charges with their ground state (34 atoms, 3×3×3 k-mesh, further k-points of its own for the field's response, spin-polarised): 32 min on 32 vCPUs (AMD EPYC).", "Together these used 18 vCPU-hours."]}}